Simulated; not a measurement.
{"formula": "NbO2", "space_group": "I4_1/a", "property": "a dopant's or impurity's charge states, levels and formation energy", "of": {"defect": "interstitial P"}, "series": ["Guests between the atoms in NbO2 (I4_1/a)", "P between the atoms in different crystals"], "results": {"r²SCAN": {"method": {"name": "r²SCAN supercell at one k-point, searched from several starting structures in PBEsol, corrected for its size, and set against HSE06's band edges", "program": "VASP 6.6.1 for the supercells and the alignment of the band edges, and our DFT code for the host's permittivities, gap in HSE06 and competing phases, with our own scripts for the search, the relaxations and the size correction", "known_error": "As it's run here, against 10 measured levels of interstitials (all in Si or Ge), this method was 0.08 eV off on average, or 7% of the gap (18% at worst), where guessing mid-gap is 27% off. Any that it didn't find in the gap (2) count as at its edge. That passed our mark. The tests of the method as it's run here weren't blind: the calculation, and our rules for which values count, were refined after results on those cases had been seen, though nothing was fitted to them. Formation energies were checked only for 8 interstitial 3d metals in Si, and were 0.43 eV (16%) from measured ones on average, and mostly too low.", "formation_energies": "They are VASP's, and aren't shifted to our DFT code's, since no repeat in that code gave one. Only one of the host's elements is set by our DFT code's formation energy of the host. VASP's PAW files here are lighter, and on 247 binary compounds such files' formation energies differed from our DFT code's by 2% on average, but by up to 0.6 eV an ion in oxides."}, "values": {"stable_charges": null, "transition_levels": null, "formation_energy_with_fermi_level_at_valence_band_top_eV": null, "formation_energy_with_fermi_level_in_mid_gap_eV": null}}, "HSE06": {"method": {"name": "HSE06 supercell at one k-point, with the atoms relaxed from where r²SCAN left them after a search in PBEsol, and corrected for its size", "program": "Our DFT code, after the semilocal runs in VASP 6.6.1, with our own scripts for the search, the relaxations and the size correction", "known_error": "As it's run here, against 9 measured levels of interstitials (all in Si or Ge), this method was 0.13 eV off on average, or 12% of the gap (28% at worst), where guessing mid-gap is 26% off. Any that it didn't find in the gap (2) count as at its edge. That missed our pass mark, since it lacked over a fifth of the levels. It gave no value for 1 more. The tests of the method as it's run here weren't blind: the calculation, and our rules for which values count, were refined after results on those cases had been seen, though nothing was fitted to them."}, "values": {"stable_charges": null, "transition_levels": null}}, "DD-RSH-CAM": {"method": {"name": "DD-RSH-CAM supercell at one k-point, with the atoms relaxed from where r²SCAN left them after a search in PBEsol, and corrected for its size", "program": "Our DFT code, after the semilocal runs in VASP 6.6.1, with our own scripts for the search, the relaxations and the size correction", "known_error": "As it's run here, against 9 measured levels of interstitials (all in Si or Ge), this method was 0.23 eV off on average, or 20% of the gap (54% at worst), and mostly too high, where guessing mid-gap is 26% off. Any that it didn't find in the gap (2) count as at its edge. That missed our pass mark, since it lacked over a fifth of the levels. It gave no value for 1 more. The tests of the method as it's run here weren't blind: the calculation, and our rules for which values count, were refined after results on those cases had been seen, though nothing was fitted to them."}, "values": {"stable_charges": null, "transition_levels": null}}}, "agreement": "No functional gave this defect settled charges or levels, so there are none to compare.", "explaining_quantities": {"about": "These are for the first supercell, and the charges that came out stable, except those whose energy is only an estimate. Each functional relaxes from the last one's structure, and stops once it's predicted to gain under 8 meV more (16 in r²SCAN, after its first step), so distances may be a few hundredths of an Å off its own minimum, or still the last one's. One k-point can split bonds that should be equal, by as much as 6% for a soft centre in a narrow gap, and so a splitting of that size doesn't show a real distortion. A guest's move off its site may be false too. Orbitals are Kohn–Sham ones at the supercell's one k-point, which misses the band edges, and count from that functional's own valence-band top with no correction for the cell's charge, so they aren't transition levels. The nearest atoms needn't all be bonded.", "host_band_edges_on_r²SCAN's_structure_with_the_mean_potentials_aligned": {"r²SCAN": {"valence_band_top_eV": 0.0, "conduction_band_bottom_eV": 0.7}, "HSE06": {"valence_band_top_eV": -0.5, "conduction_band_bottom_eV": 1.0}}, "r²SCAN": {"moments_and_shares": "within VASP's atomic spheres", "by_charge": {"+7": {"is_settled": false, "nearest_atoms_Å": {"O": [1.64, 1.68], "Nb": [2.43, 2.48]}, "largest_move_of_a_host_atom_Å": 1.14, "the_cell's_moment_μB": 0, "highest_filled_orbital": {"eV": 0.33, "percent_on_the_guest": 1}, "lowest_empty_orbital": {"eV": 0.75, "percent_on_the_guest": 0}}, "+5": {"is_settled": false, "nearest_atoms_Å": {"O": [1.66, 1.68, 1.73], "Nb": [2.51]}, "largest_move_of_a_host_atom_Å": 1.16, "the_cell's_moment_μB": 0, "highest_filled_orbital": {"eV": 0.31, "percent_on_the_guest": 0}, "lowest_empty_orbital": {"eV": 0.83, "percent_on_the_guest": 0}}, "+1": {"is_settled": false, "nearest_atoms_Å": {"O": [1.68, 1.69, 1.72], "Nb": [2.49]}, "largest_move_of_a_host_atom_Å": 1.03, "the_cell's_moment_μB": 0, "highest_filled_orbital": {"eV": 0.22, "percent_on_the_guest": 0}, "lowest_empty_orbital": {"eV": 0.8, "percent_on_the_guest": 0}}, "-1": {"is_settled": false, "nearest_atoms_Å": {"O": [1.83, 1.9], "Nb": [2.35, 2.37]}, "largest_move_of_a_host_atom_Å": 0.75, "the_cell's_moment_μB": 0, "highest_filled_orbital": {"eV": 0.17, "percent_on_the_guest": 1}, "lowest_empty_orbital": {"eV": 0.84, "percent_on_the_guest": 0}}, "-2": {"is_settled": false, "nearest_atoms_Å": {"Nb": [2.39, 2.45, 2.59, 2.64, 2.68, 2.73], "O": [2.58, 2.59, 2.62, 2.64, 2.64, 2.66]}, "largest_move_of_a_host_atom_Å": 0.96, "the_cell's_moment_μB": 1, "moment_on_the_guest_μB": -0.01, "highest_filled_orbital": {"eV": 0.36, "percent_on_the_guest": 1}, "lowest_empty_orbital": {"eV": 0.69, "percent_on_the_guest": 0}}, "-3": {"is_settled": false, "nearest_atoms_Å": {"O": [2.38, 2.39, 2.49, 2.59, 2.78], "Nb": [2.41, 2.41, 2.45, 2.47]}, "largest_move_of_a_host_atom_Å": 0.86, "the_cell's_moment_μB": 0, "highest_filled_orbital": {"eV": 0.16, "percent_on_the_guest": 2}, "lowest_empty_orbital": {"eV": 0.77, "percent_on_the_guest": 1}}}}, "HSE06": {"moments_and_shares": "Hirshfeld's and Voronoi's, in our DFT code", "by_charge": {"+7": {"is_settled": false, "nearest_atoms_Å": {"O": [1.65, 1.65], "Nb": [2.45, 2.51]}, "largest_move_of_a_host_atom_Å": 1.15, "the_cell's_moment_μB": 0, "highest_filled_orbital": {"eV": 0.45, "percent_on_the_guest": 2}, "lowest_empty_orbital": {"eV": 1.65, "percent_on_the_guest": 0}}, "-1": {"is_settled": false, "nearest_atoms_Å": {"O": [1.74, 2.08], "Nb": [2.32, 2.37]}, "largest_move_of_a_host_atom_Å": 0.71, "the_cell's_moment_μB": 0, "highest_filled_orbital": {"eV": 0.24, "percent_on_the_guest": 2}, "lowest_empty_orbital": {"eV": 1.7, "percent_on_the_guest": 0}}, "-3": {"is_settled": false, "nearest_atoms_Å": {"O": [2.32, 2.32, 2.48, 2.53, 2.78], "Nb": [2.41, 2.41, 2.42, 2.45]}, "largest_move_of_a_host_atom_Å": 0.83, "the_cell's_moment_μB": 0, "highest_filled_orbital": {"eV": 0.32, "percent_on_the_guest": 4}, "lowest_empty_orbital": {"eV": 1.63, "percent_on_the_guest": 1}}}}, "DD-RSH-CAM": {"moments_and_shares": "Hirshfeld's and Voronoi's, in our DFT code", "by_charge": {"+7": {"is_settled": false, "nearest_atoms_Å": {"O": [1.63, 1.63], "Nb": [2.48, 2.52]}, "largest_move_of_a_host_atom_Å": 1.16, "the_cell's_moment_μB": 0, "highest_filled_orbital": {"eV": 0.45, "percent_on_the_guest": 2}, "lowest_empty_orbital": {"eV": 1.7, "percent_on_the_guest": 0}}, "-1": {"is_settled": false, "nearest_atoms_Å": {"O": [1.71, 2.13], "Nb": [2.33, 2.38]}, "largest_move_of_a_host_atom_Å": 0.7, "the_cell's_moment_μB": 0, "highest_filled_orbital": {"eV": 0.2, "percent_on_the_guest": 2}, "lowest_empty_orbital": {"eV": 1.73, "percent_on_the_guest": 0}}, "-3": {"is_settled": false, "nearest_atoms_Å": {"O": [2.3, 2.3, 2.46, 2.51, 2.79], "Nb": [2.41, 2.42, 2.42, 2.47]}, "largest_move_of_a_host_atom_Å": 0.81, "the_cell's_moment_μB": 0, "highest_filled_orbital": {"eV": 0.32, "percent_on_the_guest": 4}, "lowest_empty_orbital": {"eV": 1.65, "percent_on_the_guest": 1}}}}}, "structure": {"host": {"relaxed_in": "r²SCAN", "relaxed_by": "our DFT code", "origin_choice": 2, "cell": {"a": 13.726, "c": 5.99}, "sites": [["Nb", "16f", 0.114, 0.1244, 0.4736], ["Nb", "16f", 0.1251, 0.3845, 0.2206], ["O", "16f", 0.0127, 0.3742, 0.9898], ["O", "16f", 0.0259, 0.3757, 0.5032], ["O", "16f", 0.1251, 0.0129, 0.2573], ["O", "16f", 0.125, 0.0239, 0.7486]], "starting_structure": "a measured one from the Crystallography Open Database"}, "defect_in_r²SCAN": {"supercell_vectors_Å": [[-6.863, -6.863, -2.995], [-6.863, 6.863, -2.995], [0.0, 0.0, -11.981]], "the_16_nearest_atoms_from_the_guest_by_charge_Å": {"+7, not settled": [["O", 0.0, 1.6, 0.38], ["O", -1.28, 0.15, -1.07], ["Nb", 1.9, -1.25, -0.86], ["Nb", -1.66, -1.71, 0.67], ["O", 2.21, 0.78, -1.05], ["O", 0.83, -2.38, 0.6], ["O", -1.65, 0.0, 2.13], ["O", 0.6, -1.27, -2.51], ["O", 1.97, 0.74, 1.96], ["Nb", -1.46, 2.31, -1.27], ["Nb", 1.89, -1.31, 1.99], ["O", -1.43, -2.6, -1.11], ["Nb", 2.2, 2.24, 0.53], ["Nb", -1.42, -1.26, -2.7], ["O", 0.11, 2.19, -2.47], ["O", -2.68, 1.99, 0.36]], "+5, not settled": [["O", -0.98, -0.43, -1.27], ["O", -0.97, -0.5, 1.27], ["O", 0.71, -1.58, -0.04], ["Nb", -1.05, 1.8, -1.39], ["Nb", 1.88, 1.67, -0.01], ["Nb", -1.07, 1.75, 1.47], ["O", 2.32, 0.11, 1.43], ["Nb", -1.37, -2.42, 0.0], ["O", 0.05, 2.79, 0.05], ["O", 2.4, 0.17, -1.52], ["O", -2.55, 1.79, 0.03], ["Nb", 2.42, -1.89, 1.27], ["Nb", 2.38, -1.91, -1.34], ["O", 0.17, 1.64, 3.07], ["O", 0.22, 1.71, -3.03], ["O", 0.98, -1.69, 2.93]], "+1, not settled": [["O", -0.99, -0.46, -1.28], ["O", -0.99, -0.5, 1.27], ["O", 0.71, -1.57, -0.01], ["Nb", -1.02, 1.83, -1.35], ["Nb", -1.04, 1.73, 1.48], ["Nb", 1.9, 1.64, 0.01], ["O", 0.15, 2.69, 0.09], ["Nb", -1.42, -2.32, 0.0], ["O", 2.38, 0.11, 1.43], ["O", 2.44, 0.15, -1.49], ["O", -2.55, 1.71, 0.05], ["Nb", 2.38, -1.92, -1.32], ["Nb", 2.41, -1.91, 1.29], ["O", 0.22, 1.63, -3.02], ["O", 1.01, -1.66, 2.89], ["O", 0.94, -1.68, -2.93]], "-1, not settled": [["O", 1.82, 0.18, -0.08], ["O", -1.88, -0.23, -0.02], ["Nb", 0.95, 1.64, -1.39], ["Nb", 1.21, -2.04, 0.09], ["Nb", 1.12, 1.65, 1.34], ["O", -0.95, 1.84, 1.57], ["O", -0.29, -2.01, -1.67], ["O", -1.09, 1.83, -1.6], ["O", -0.51, -2.16, 1.53], ["O", 0.98, 0.14, 2.86], ["Nb", -2.43, 1.88, 0.09], ["O", 1.1, 0.23, -2.87], ["Nb", -2.19, -1.84, -1.45], ["Nb", -2.43, -1.88, 1.27], ["O", 1.12, 3.18, -0.08], ["Nb", 1.09, -1.97, 2.73]], "-2, not settled": [["Nb", -1.57, 1.8, -0.02], ["Nb", 1.61, -1.84, -0.04], ["O", 1.95, -0.46, 1.63], ["O", 2.01, -0.28, -1.6], ["Nb", 1.51, 1.54, 1.44], ["O", -2.08, 0.3, -1.57], ["O", -0.31, -2.62, 0.07], ["Nb", -1.61, -1.57, 1.38], ["O", 0.26, 2.63, 0.13], ["O", -2.08, 0.43, 1.61], ["Nb", 1.49, 1.76, -1.37], ["Nb", -1.56, -1.76, -1.38], ["O", 3.0, 1.72, 0.0], ["O", 0.32, 1.6, -3.06], ["O", -0.39, -1.62, -3.06], ["O", -0.37, -1.69, 3.03]], "-3, not settled": [["O", 0.46, -1.97, -1.25], ["O", -2.35, 0.15, 0.43], ["Nb", 1.94, -1.4, 0.31], ["Nb", -1.66, -1.3, -1.18], ["Nb", -1.41, 1.97, 0.34], ["Nb", -1.34, -1.04, 1.79], ["O", 2.32, 0.67, 0.61], ["O", 0.68, -1.41, 2.06], ["O", 0.06, 2.5, -1.2], ["O", -0.11, 2.18, 2.05], ["O", -1.6, 0.28, -2.55], ["Nb", 2.03, 2.14, -0.86], ["O", -1.55, -2.63, 0.5], ["O", 1.84, 0.78, -2.55], ["Nb", 1.88, -1.16, -2.39], ["Nb", 1.85, 2.2, 1.8]]}}}, "notes": {"on all the methods": ["Charges from +7 to −3 were calculated, in a supercell of 96 atoms whose images lie 10.2 Å apart. There, at one mean-value k-point, away from Γ, VASP relaxed 144 defect structures with PBEsol, and then, with r²SCAN, the best at each charge that the defect held. A relaxation stops, often at its first step in the second functional, once it is predicted to gain under 4 meV more in the first or 8 meV in the second (16 after its first step), and that gain is counted. One that runs out of steps may have up to 50 meV left. The size correction (after Kumagai and Oba) uses a static permittivity of 22 to 36 by axis.", "Only its likeliest places were calculated, so a lower one may have been missed.", "A guest that takes a host atom's site, and leaves that atom between the others, can count as this defect too, but the search often misses such forms. The values aren't compared with those of the two as separate defects, which may cost less.", "Only the nearest neighbours are listed, so longer bonds may be left out.", "Every value leaves out spin–orbit coupling, which in r²SCAN hardly changes the host's gap.", "The host was relaxed with its symmetry kept. On a coarser k-mesh that both codes took, VASP's gap with the supercell's PAW files differs from our DFT code's in HSE06 by −0.031 eV (−2.1%).", "DD-RSH-CAM's share of exact exchange comes from the electronic permittivity in r²SCAN, and wasn't made self-consistent. Fitted to the screening in the random-phase approximation on r²SCAN's bands, its inverse range is 1.37 Å⁻¹.", "The search can miss a lower structure. In the quickest 59 settled defects of a random sample, twelve further random starting structures at each charge that they held lowered the least energy at some Fermi level by over 0.1 eV in 8, in r²SCAN's first supercell, and by up to 1.3 eV (26% of that gap). This record's search had no such random structures.", "These energies are the first supercell's alone, at one k-point. ", "To scale any error here, 0.1 eV is 6.7% of this crystal's gap in HSE06. The tests and other runs of ours that the methods' notes cite mostly used earlier builds of the programs."], "on r²SCAN": ["The band edges are HSE06's, by our DFT code, 1.5 eV apart, with the top placed by VASP. Aligned by the mean electrostatic potential, HSE06's valence-band top lies 0.50 eV below r²SCAN's, and its conduction-band bottom 0.31 eV above r²SCAN's, whose gap is 0.70 eV with the supercell's settings. Unless it is said below, a deep level stays put while those edges move, so its depth changes by that edge's shift.", "The defect's levels aren't settled, since the perfect crystal itself gains by the distortion that the defect sets off.", "What follows is what came out all the same, and none of it is settled. Started from the distortion around one of the defect's states, the perfect supercell falls by 0.42 eV in PBEsol, and each state's energy may hold a gain of that kind. As the Fermi level rises through the gap, the defect's charge goes from +7 to +5, then +1, then −1, then −2, then −3. (+7/+5) isn't settled: at a charge of +6, its electron might trap itself in so polar a crystal, and no distortion that would trap it was calculated. Whatever that state's energy, the charges +7 and +5 cross 0.84 eV above the valence-band top and 0.66 eV below the conduction-band bottom. The charge of +5 may not be stable at all, since the state at a charge of +6 may lie lower. (+5/+1) isn't settled: at a charge of +4, its electron might trap itself in so polar a crystal, and no distortion that would trap it was calculated. Whatever that state's energy, the charges +5 and +3 cross 0.93 eV above the valence-band top and 0.57 eV below the conduction-band bottom. The charge of +1 may not be stable at all, since the state at a charge of +2 may lie lower. (+1/−1) isn't settled: at a charge of 0, no sure result came of the search for a distortion that traps its electron. Whatever that state's energy, the charges +1 and −1 cross 0.99 eV above the valence-band top and 0.51 eV below the conduction-band bottom, so the donor level is at least that deep. The charge of −1 may not be stable at all, since the state at a charge of 0 may lie lower. (−1/−2) lies 1.13 eV above the valence-band top and 0.37 eV below the conduction-band bottom. (−2/−3) lies 1.45 eV above the valence-band top and 0.05 eV below the conduction-band bottom. But one of the defect's orbitals is on the border between those that move with their band edge and those that don't, which leaves its level (−1/−2) and its level (−2/−3) unsettled.", "At a charge of −3, it has 5 O at 2.38 to 2.78 Å and 4 Nb at 2.41 to 2.47 Å, and 2 O atoms have moved 0.7 to 0.9 Å away from it. At a charge of −2, with one unpaired electron and 62% of the atoms' spin on three Nb, it has 6 Nb at 2.39 to 2.73 Å and 6 O at 2.58 to 2.66 Å, and 2 O atoms have moved 0.9 to 1.0 Å away from it. At a charge of −1, it has 2 O at 1.83 to 1.90 Å, and one O atom has moved 0.8 Å away from it. At a charge of +1, it has 3 O at 1.68 to 1.72 Å, and one O atom has moved 1.0 Å away from it. At a charge of +5, it has 3 O at 1.66 to 1.73 Å, and one O atom has moved 1.2 Å away from it.", "Formation energy, not settled: 4.06 eV with the Fermi level in mid-gap (−1.19 eV at the valence-band top and 4.13 eV at the conduction-band bottom), under the conditions of growth that favour the defect most, with a chemical potential, counted from the element at 0 K, of −0.87 eV for P, in equilibrium with solid NbP from the Materials Project and solid Nb₁₂O₂₉ from the Materials Project. Where the energy is below zero, the defect would form until it had moved the Fermi level.", "At a charge of −2 the defect can capture a hole from the valence-band top, which frees 1.13 eV. Its luminescence isn't settled, since too much of its relaxation depends on how the final state lies in the supercell. The atoms then rearrange, by 25.8 amu^½ Å in mass-weighted distance. An atom moves by 1.5 Å or more, even to the nearest copy of the final structure. Any error in HSE06's gap passes into these energies. The two charges' structures weren't found in matching places and orientations, and copies that are alike in the crystal can differ in energy in this supercell at its one k-point. So the final state was relaxed again from its copy nearest the initial structure, and ended 0.38 eV higher.", "That near the conduction-band bottom, and at so high a charge, (−2/−3) may not lie in the gap at all, given the error of the correction for the cell's size. At a charge of +7 the correction for the cell's size is 2.0 eV. It takes the charge as a point, and hasn't been tested here at so high a charge, so what rests on that state is less sure than usual. No sure result came of the search for a distortion that traps an electron at a charge of +1, so a lower state at a charge of 0 may have been missed.", "These further numbers aren't settled. States at a charge of +2 and 0 aren't counted, since a carrier might trap itself more deeply. If they are counted, then by r²SCAN's own states, at +7, +5, +3, +2, +1, 0, −1, −2 and −3, the metastable (+3/+2) lies 0.61 eV below the conduction-band bottom, (+5/+1) lies 0.61 eV below the conduction-band bottom, (+1/0) lies 0.55 eV below the conduction-band bottom and (0/−1) lies 0.46 eV below the conduction-band bottom. With a calculated band mass of 8.6 free-electron masses, a hydrogen-like model would bind the electron at a charge of +6 by roughly 6.3 eV, though it doesn't hold for so tight an orbit. With a calculated band mass of 8.6 free-electron masses, a hydrogen-like model would bind the electron at a charge of +4 by roughly 3.2 eV, though it doesn't hold for so tight an orbit.", "The chemical potentials rest on energies at 0 K in r²SCAN, by our DFT code, of the elements, the host and any competing phases, each relaxed within its symmetry and searched for lower magnetic states in small cells. Those phases were picked from lists of known and predicted crystals by earlier calculations and learned potentials' estimates, so one may have been missed. Unmeasured cells that seem to be only the host with a little of the guest weren't counted.", "By these energies, which may misrank them, this crystal lies at least 3 meV per atom above another form of its formula. Competing phases that are at least four fifths that formula were raised by as much for that part of their atoms, or that difference would count many times over."], "on HSE06": ["The defect's levels aren't settled, since the perfect crystal itself gains by the distortion that the defect sets off. What follows is what came out all the same, and none of it is settled. Started from the distortion around one of the defect's states, the perfect supercell falls by 0.42 eV in PBEsol, and each state's energy may hold a gain of that kind.", "Our DFT code then relaxed the perfect cell and nine of the defect's structures in HSE06, on the same lattice. The perfect cell's atoms moved by up to 0.03 Å, which gained 0.30 eV, and the defect's structures were given the same moves beforehand. The valence-band top and the gap of 1.50 eV are HSE06's by our DFT code for the crystal's own cell, whose atoms were relaxed likewise, but on a k-mesh and with its symmetry kept. That hardly changed the gap.", "At each structure's end our DFT code searched for a lower electronic state, with the net spin free. The atoms were held in that search, so it can miss a state that is lower only once they have moved. For the states that count it found none more than 0.03 eV lower.", "As the Fermi level rises through the gap, the defect's charge goes from +7 to −1, then −3. (+7/−1) isn't settled: at a charge of +6, its electron might trap itself in so polar a crystal, and no distortion that would trap it was calculated. Whatever that state's energy, the charges +7 and +5 cross 1.07 eV above the valence-band top and 0.43 eV below the conduction-band bottom. The charge of +7 may not be stable at all, since the state at a charge of 0 may lie lower. The charge of −1 may not be stable at all, since the state at a charge of +2 may lie lower. (−1/−3) lies 1.38 eV above the valence-band top and 0.12 eV below the conduction-band bottom. It takes more than one electron at once (negative U), and there the charge −2 lies 0.51 eV higher.", "Counting from the valence-band top, the study from r²SCAN's energies, in the same gap, has (+7/+5) unsettled at 0.84 eV; (+5/+1) unsettled at 0.89 eV; (+1/−1) unsettled at 0.99 eV; (−1/−2) at 1.13 eV; (−2/−3) at 1.45 eV.", "At a charge of −3, it has 5 O at 2.32 to 2.78 Å and 4 Nb at 2.41 to 2.45 Å, and 2 O atoms have moved 0.6 to 0.8 Å away from it. At a charge of −1, it has 2 O at 1.74 to 2.08 Å, and one O atom has moved 0.7 Å away from it. At a charge of +7, it has 2 O at 1.65 Å, and one O atom has moved 1.1 Å away from it.", "At a charge of +3 it can rearrange, but the best such structure that was found misses being stable by 0.36 eV where it comes nearest: it has 3 O at 1.67 to 1.71 Å, and one O atom has moved 1.0 Å away from it.", "The defect's own relaxation in HSE06 gained 1.29 eV at +7, 1.18 eV at +5, 1.05 eV at +3, 1.03 eV at +1, 0.84 eV at −1, 0.47 eV at −2 and 0.27 eV at −3.", "That near the conduction-band bottom, and at so high a charge, (−1/−3) may not lie in the gap at all, given the error of the correction for the cell's size. At a charge of +7 the correction for the cell's size is 0.6 eV. It takes the charge as a point, and hasn't been tested here at so high a charge, so what rests on that state is less sure than usual. No sure result came of the search for a distortion that traps an electron at a charge of +1, so a lower state at a charge of 0 may have been missed.", "These further numbers aren't settled. States at a charge of +2 and 0 aren't counted, since a carrier is held only weakly or loosely, and a distortion that wasn't calculated might trap it. If they are counted, then by HSE06's own states, at +7, +5, +3, +2, +1, 0, −1, −2 and −3, the metastable (0/−1) lies 0.66 eV below the conduction-band bottom, (+7/−1) lies 0.62 eV below the conduction-band bottom, the metastable (+3/+2) lies 0.51 eV below the conduction-band bottom, the uncounted state at a charge of 0 misses being stable by 0.04 eV and the uncounted state at a charge of +2 misses being stable by 0.47 eV."], "on DD-RSH-CAM": ["The defect's levels aren't settled, since the perfect crystal itself gains by the distortion that the defect sets off. What follows is what came out all the same, and none of it is settled. Started from the distortion around one of the defect's states, the perfect supercell falls by 0.42 eV in PBEsol, and each state's energy may hold a gain of that kind.", "Our DFT code then relaxed the perfect cell and nine of the defect's structures in DD-RSH-CAM, on the same lattice. The perfect cell's atoms moved by up to 0.04 Å, which gained 0.40 eV, and the defect's structures were given the same moves beforehand. The valence-band top and the gap of 1.53 eV are DD-RSH-CAM's by our DFT code for the crystal's own cell, whose atoms were relaxed likewise, but on a k-mesh and with its symmetry kept. That narrowed the gap by 0.02 eV. DD-RSH-CAM's share of exact exchange falls from 100% at short range to 10% at long range, which is the inverse of the crystal's electronic permittivity, and is half way between at 0.3 Å. Where a band edge is made of d levels whose shell isn't full, DD-RSH-CAM's gap can be far too wide: by 1 to 3 eV in the monoxides from MnO to NiO (Liu et al., 2020, J. Phys.: Condens. Matter 32, 015502). In our tests it is 0.7 eV too wide in TiO₂, whose shell is empty, and in LiCoO₂, whose cobalt has no moment, it is 6.5 eV where HSE06 gives 4.2.", "At each structure's end our DFT code searched for a lower electronic state, with the net spin free. The atoms were held in that search, so it can miss a state that is lower only once they have moved. For the states that count it found none more than 0.03 eV lower.", "As the Fermi level rises through the gap, the defect's charge goes from +7 to −1, then −3. (+7/−1) isn't settled: at a charge of +6, its electron might trap itself in so polar a crystal, and no distortion that would trap it was calculated. Whatever that state's energy, the charges +7 and +5 cross 1.16 eV above the valence-band top and 0.36 eV below the conduction-band bottom. The charge of −1 may not be stable at all, since the state at a charge of 0 may lie lower. (−1/−3) lies 1.47 eV above the valence-band top and 0.06 eV below the conduction-band bottom. It takes more than one electron at once (negative U), and there the charge −2 lies 0.65 eV higher.", "Counting from the valence-band top, the study from r²SCAN's energies, in HSE06's gap of 1.5 eV, has (+7/+5) unsettled at 0.84 eV; (+5/+1) unsettled at 0.89 eV; (+1/−1) unsettled at 0.99 eV; (−1/−2) at 1.13 eV; (−2/−3) at 1.45 eV. That puts (−1/−2) 0.37 eV and (−2/−3) 0.05 eV below HSE06's conduction-band bottom.", "At a charge of −3, it has 5 O at 2.30 to 2.79 Å and 4 Nb at 2.41 to 2.47 Å, and 2 O atoms have moved 0.6 to 0.8 Å away from it. At a charge of −1, it has 1 O at 1.71 Å, and one O atom has moved 0.7 Å away from it. At a charge of +7, it has 2 O at 1.63 Å, and one O atom has moved 1.2 Å away from it.", "At a charge of +3 it can rearrange, but the best such structure that was found misses being stable by 0.33 eV where it comes nearest: it has 3 O at 1.64 to 1.68 Å, and one O atom has moved 1.0 Å away from it.", "The defect's own relaxation in DD-RSH-CAM gained 1.65 eV at +7, 1.47 eV at +5, 1.29 eV at +3, 1.28 eV at +1, 0.97 eV at −1, 0.63 eV at −2 and 0.37 eV at −3.", "That near the conduction-band bottom, and at so high a charge, (−1/−3) may not lie in the gap at all, given the error of the correction for the cell's size. At a charge of +7 the correction for the cell's size is 0.6 eV. It takes the charge as a point, and hasn't been tested here at so high a charge, so what rests on that state is less sure than usual. No sure result came of the search for a distortion that traps an electron at a charge of +1, so a lower state at a charge of 0 may have been missed.", "These further numbers aren't settled. States at a charge of +2 and 0 aren't counted, since a carrier is held only weakly or loosely, and a distortion that wasn't calculated might trap it. If they are counted, then by DD-RSH-CAM's own states, at +7, +5, +3, +2, +1, 0, −1, −2 and −3, the metastable (+1/0) lies 0.62 eV above the valence-band top, (+7/−1) lies 0.59 eV below the conduction-band bottom, the metastable (+3/+2) lies 0.55 eV below the conduction-band bottom, the uncounted state at a charge of 0 misses being stable by 0.02 eV and the uncounted state at a charge of +2 misses being stable by 0.36 eV."]}, "run_times": ["HSE06 single point, with a search for lower states, in our DFT code (96 atoms): 24 s on one H100.", "HSE06 relaxation, with a search for lower states, in our DFT code (96 atoms): 22 s on one H200.", "HSE06 band edges of the host in our DFT code (48 atoms): 78 s on 16 vCPUs (AMD EPYC).", "HSE06 relaxation of the host's own cell in our DFT code (48 atoms): 531 s on 8 vCPUs (AMD EPYC).", "HSE06 band edges of the host in our DFT code (48 atoms): 174 s on 8 vCPUs (AMD EPYC).", "HSE06 relaxation, with a search for lower states, in our DFT code, 10 runs (96 to 97 atoms): 1,197 to 8,925 s each on 8 vCPUs (AMD EPYC, Intel Xeon).", "DD-RSH-CAM single point, with a search for lower states, in our DFT code (96 atoms): 1,135 s on 8 vCPUs (AMD EPYC).", "DD-RSH-CAM relaxation, with a search for lower states, in our DFT code, 11 runs (96 to 97 atoms): 818 to 10,447 s each on 8 vCPUs (AMD EPYC, Intel Xeon).", "DD-RSH-CAM band edges of the host in our DFT code (48 atoms): 197 s on 16 vCPUs (AMD EPYC).", "DD-RSH-CAM relaxation of the host's own cell in our DFT code (48 atoms): 778 s on 8 vCPUs (AMD EPYC).", "DD-RSH-CAM band edges of the host in our DFT code (48 atoms): 281 s on 8 vCPUs (AMD EPYC)."]}